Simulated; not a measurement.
{"material": "amorphous Si₀.₆Hf₀.₄O₂ on GaN", "family": "amorphous insulators on GaN and silicon carbide", "design": {"channel": "GaN", "host": "Si", "guest": "Hf", "share": 0.4, "nitrogen": 0}, "what": "one cell of amorphous Si₀.₆Hf₀.₄O₂", "formula": "Hf14O70Si21", "method": "Quenched from the melt with the learned potential PET-MAD, which also gave the vibrations, and relaxed with its cell in r²SCAN (our DFT code). The gap with vibrations is from one snapshot, so its difference from the gap at rest is noisy. A gap is at Γ. It passes over one filled level for every 20 anions, and up to as many empty ones that are spread over fewer than ten atoms. The optical permittivity is from r²SCAN in VASP.", "check_against_measurements": {"summary": "Barriers for holes were compared with 18 photoemission values from three groups, mostly of simple oxides on GaN. A change of insulator within one group's values was 0.63 eV off, against 1.03 eV for predicting no change, but among the metal oxides alone it was hardly better than predicting no change. Barriers for electrons failed the same check (1.6 eV off, no better than no change), and oxynitrides, the interface's own dipole and the other properties are unchecked.", "properties": {"barrier for holes": {"bar": "missed, with an error in a change of 0.63 eV, where 0.5 was allowed and predicting no change gives 1.03", "least_change_taken_as_resolved": "0.65 eV"}}, "failed": {"barrier for electrons": "an error in a change of 1.63 eV, against a bar of 0.50 and 1.60 for predicting no change"}}, "known_limit": "Against 12 measured cases on GaN and SiC, ten of this method's conduction edges were within about 0.8 eV, as often high as low. MgO's was about 3 eV too low, and that of an oxide of Al and Ti 1.5 eV too high. So a change in the barrier for electrons between insulators was no better than predicting none.", "caveats": ["By our own rule, a cell is partly crystallised if its cations' strongest Bragg peak is over half a perfect crystal's. Glassy ones have 0.15 to 0.4 of it, and some lie between.", "The hybrid's gaps of these glasses can miss those of real films by about 2 eV either way. Silica's is 9.9 eV against a measured 8.9 (Afanas'ev and Stesmans, 2000), and MgO's barriers on GaN are 2.3 eV for holes and 0.1 for electrons, against a measured 1.2 and 2.8 (Supardan and colleagues, 2019)."], "quench_ps": 13.8, "partly_crystallised": false, "density_g_cm3": 4.25, "optical_permittivity_zz": 2.533, "gap_ev": {"r2scan": 5.332, "hse06": 6.407, "dielectric_dependent_pbe0": 8.57, "dielectric_dependent_pbe0_with_vibrations": 8.195}, "cations": {"Hf": {"anions_around": 5.5, "median_bond_angstrom": 2.037}, "Si": {"anions_around": 4.0, "median_bond_angstrom": 1.619}}, "largest_force_left_ev_angstrom": 0.058, "structure_from_learned_potential": {"lattice_angstrom": [[11.76, 0.0, 0.0], [0.0, 11.76, 0.0], [0.0, 0.0, 11.76]], "sites_fractional": [["O", 0.4371, 0.9106, 0.3815], ["O", 0.6509, 0.9422, 0.2995], ["O", 0.7201, 0.8448, 0.0999], ["O", 0.2075, 0.9551, 0.4603], ["O", 0.2698, 0.9031, 0.9199], ["O", 0.0975, 0.9566, 0.0604], ["O", 0.7962, 0.0082, 0.7315], ["Si", 0.1414, 0.5162, 0.8275], ["Si", 0.0959, 0.0298, 0.4202], ["O", 0.2683, 0.2588, 0.9115], ["Si", 0.4025, 0.6773, 0.6777], ["O", 0.6281, 0.2407, 0.0045], ["O", 0.9103, 0.8727, 0.599], ["Si", 0.18, 0.607, 0.5803], ["Si", 0.631, 0.313, 0.3537], ["O", 0.8882, 0.4162, 0.5652], ["Hf", 0.8079, 0.0917, 0.3696], ["O", 0.833, 0.1039, 0.9693], ["O", 0.1038, 0.7132, 0.5366], ["O", 0.1434, 0.0683, 0.292], ["Hf", 0.8937, 0.4543, 0.1758], ["Hf", 0.1152, 0.2326, 0.2287], ["Si", 0.7908, 0.9404, 0.6141], ["O", 0.9052, 0.6429, 0.7254], ["O", 0.6364, 0.3907, 0.2371], ["O", 0.2523, 0.536, 0.9031], ["Si", 0.8978, 0.5931, 0.8568], ["O", 0.763, 0.0263, 0.512], ["O", 0.4098, 0.6507, 0.0589], ["O", 0.5141, 0.3981, 0.8452], ["Hf", 0.8252, 0.7156, 0.1029], ["O", 0.898, 0.4409, 0.3391], ["O", 0.6077, 0.0434, 0.1098], ["O", 0.3001, 0.9261, 0.1443], ["Si", 0.1568, 0.261, 0.8312], ["O", 0.5097, 0.3094, 0.415], ["Hf", 0.2862, 0.8877, 0.306], ["O", 0.3245, 0.4196, 0.4145], ["O", 0.3188, 0.7194, 0.2618], ["Hf", 0.4118, 0.5163, 0.9568], ["O", 0.0915, 0.1202, 0.5207], ["O", 0.3837, 0.3849, 0.0509], ["O", 0.6867, 0.8504, 0.62], ["Si", 0.4338, 0.683, 0.1905], ["Si", 0.8568, 0.3604, 0.443], ["Hf", 0.1106, 0.6879, 0.2031], ["Hf", 0.2412, 0.0978, 0.5988], ["O", 0.6784, 0.1893, 0.3217], ["O", 0.1304, 0.334, 0.3577], ["O", 0.1641, 0.5489, 0.292], ["Si", 0.6982, 0.9608, 0.169], ["O", 0.1467, 0.496, 0.5114], ["Si", 0.5508, 0.853, 0.3337], ["Si", 0.6367, 0.7419, 0.5538], ["O", 0.9451, 0.8034, 0.1749], ["O", 0.7975, 0.4996, 0.8322], ["O", 0.4248, 0.1566, 0.0351], ["O", 0.9684, 0.5974, 0.1429], ["O", 0.1784, 0.1793, 0.7265], ["O", 0.6081, 0.7649, 0.422], ["O", 0.5206, 0.7888, 0.2142], ["O", 0.12, 0.8367, 0.2841], ["Si", 0.3977, 0.3309, 0.4914], ["Hf", 0.9312, 0.2269, 0.0219], ["O", 0.8548, 0.6893, 0.942], ["O", 0.8935, 0.2309, 0.4128], ["O", 0.7396, 0.2735, 0.8023], ["O", 0.017, 0.3461, 0.1369], ["O", 0.1781, 0.7487, 0.0645], ["O", 0.1377, 0.5995, 0.7142], ["Hf", 0.7839, 0.5144, 0.6498], ["Si", 0.26, 0.8757, 0.7855], ["O", 0.0216, 0.5453, 0.8929], ["O", 0.127, 0.842, 0.7601], ["O", 0.6289, 0.4613, 0.6697], ["O", 0.591, 0.4942, 0.0334], ["O", 0.8224, 0.0123, 0.2071], ["O", 0.7417, 0.5738, 0.1711], ["Si", 0.1918, 0.4524, 0.387], ["O", 0.7175, 0.3705, 0.4454], ["O", 0.8208, 0.3679, 0.0371], ["Si", 0.5546, 0.1235, 0.0112], ["O", 0.2983, 0.9747, 0.7005], ["Si", 0.2132, 0.8836, 0.0441], ["O", 0.7304, 0.642, 0.5593], ["O", 0.9863, 0.1372, 0.156], ["O", 0.4387, 0.5666, 0.7579], ["O", 0.3384, 0.2108, 0.521], ["O", 0.0446, 0.2308, 0.9045], ["Si", 0.6143, 0.5091, 0.1702], ["Hf", 0.0033, 0.9637, 0.1995], ["Si", 0.3326, 0.2584, 0.0324], ["Hf", 0.0156, 0.7667, 0.6657], ["O", 0.2463, 0.2341, 0.1349], ["Hf", 0.6814, 0.375, 0.9233], ["O", 0.5114, 0.574, 0.2342], ["O", 0.5788, 0.0625, 0.8899], ["O", 0.9679, 0.9932, 0.3782], ["O", 0.344, 0.766, 0.7618], ["O", 0.4266, 0.3879, 0.6175], ["Hf", 0.7315, 0.1118, 0.841], ["O", 0.3146, 0.6349, 0.5801], ["Si", 0.5026, 0.4461, 0.7148], ["O", 0.1381, 0.3886, 0.781], ["O", 0.5187, 0.7124, 0.6182]]}, "structure_after_r2scan": {"lattice_angstrom": [[11.911, 0.409, -0.148], [0.409, 11.898, 0.19], [-0.148, 0.19, 11.621]], "sites_fractional": [["O", 0.4327, 0.9101, 0.3589], ["O", 0.6444, 0.927, 0.2967], ["O", 0.7248, 0.8578, 0.0985], ["O", 0.2103, 0.9089, 0.4575], ["O", 0.2367, 0.8972, 0.9078], ["O", 0.075, 0.9514, 0.0576], ["O", 0.7756, 0.9917, 0.7303], ["Si", 0.1379, 0.5272, 0.8297], ["Si", 0.122, 0.0118, 0.4239], ["O", 0.2619, 0.2692, 0.9217], ["Si", 0.3916, 0.6839, 0.6679], ["O", 0.631, 0.2547, 0.0049], ["O", 0.8863, 0.8588, 0.5895], ["Si", 0.175, 0.6024, 0.571], ["Si", 0.6441, 0.3142, 0.3524], ["O", 0.8865, 0.4274, 0.5705], ["Hf", 0.8359, 0.1014, 0.3797], ["O", 0.8444, 0.0915, 0.9784], ["O", 0.085, 0.6998, 0.5182], ["O", 0.1655, 0.0509, 0.2938], ["Hf", 0.8922, 0.4484, 0.173], ["Hf", 0.1228, 0.2212, 0.2389], ["Si", 0.7713, 0.9371, 0.6059], ["O", 0.8998, 0.6478, 0.7239], ["O", 0.6514, 0.3927, 0.2343], ["O", 0.257, 0.5356, 0.8908], ["Si", 0.9006, 0.6061, 0.8616], ["O", 0.7641, 0.0362, 0.5083], ["O", 0.4045, 0.6491, 0.0508], ["O", 0.5018, 0.3929, 0.8469], ["Hf", 0.8184, 0.7171, 0.102], ["O", 0.8934, 0.4367, 0.3393], ["O", 0.6219, 0.0633, 0.1202], ["O", 0.2834, 0.9096, 0.1302], ["Si", 0.1458, 0.2727, 0.8476], ["O", 0.5224, 0.3037, 0.4072], ["Hf", 0.2826, 0.8738, 0.2983], ["O", 0.3354, 0.4197, 0.4088], ["O", 0.3285, 0.7104, 0.2624], ["Hf", 0.4113, 0.5116, 0.9589], ["O", 0.1306, 0.1128, 0.5111], ["O", 0.3773, 0.3885, 0.0614], ["O", 0.6644, 0.8608, 0.5926], ["Si", 0.4351, 0.6805, 0.1818], ["Si", 0.8582, 0.3647, 0.452], ["Hf", 0.0957, 0.6816, 0.1954], ["Hf", 0.2543, 0.129, 0.6191], ["O", 0.7034, 0.1953, 0.3194], ["O", 0.1479, 0.3283, 0.358], ["O", 0.1626, 0.5451, 0.2898], ["Si", 0.703, 0.9647, 0.1793], ["O", 0.1585, 0.4856, 0.5121], ["Si", 0.5444, 0.8449, 0.3155], ["Si", 0.6158, 0.7471, 0.5463], ["O", 0.9396, 0.7933, 0.1784], ["O", 0.8207, 0.5012, 0.8458], ["O", 0.4338, 0.1688, 0.0391], ["O", 0.9598, 0.5895, 0.1376], ["O", 0.1704, 0.2057, 0.7327], ["O", 0.5946, 0.7492, 0.4092], ["O", 0.518, 0.784, 0.1946], ["O", 0.1164, 0.8252, 0.2741], ["Si", 0.4192, 0.3369, 0.4904], ["Hf", 0.929, 0.2162, 0.0335], ["O", 0.8427, 0.7013, 0.9384], ["O", 0.9069, 0.2356, 0.4388], ["O", 0.7549, 0.2631, 0.8093], ["O", 0.0168, 0.3347, 0.144], ["O", 0.1609, 0.7418, 0.0567], ["O", 0.131, 0.6001, 0.7057], ["Hf", 0.7889, 0.5224, 0.6644], ["Si", 0.2416, 0.8782, 0.7719], ["O", 0.0311, 0.5806, 0.9], ["O", 0.1156, 0.8497, 0.7276], ["O", 0.6469, 0.4608, 0.7223], ["O", 0.5913, 0.4933, 0.0249], ["O", 0.8248, 0.0024, 0.2287], ["O", 0.7395, 0.5746, 0.16], ["Si", 0.2005, 0.4464, 0.3846], ["O", 0.7199, 0.3701, 0.4515], ["O", 0.8205, 0.3597, 0.0392], ["Si", 0.5647, 0.1411, 0.0157], ["O", 0.2867, 0.9851, 0.7027], ["Si", 0.1914, 0.8748, 0.0359], ["O", 0.7038, 0.6404, 0.5773], ["O", 0.9823, 0.1331, 0.1823], ["O", 0.4449, 0.5755, 0.7498], ["O", 0.3621, 0.2276, 0.5435], ["O", 0.0451, 0.2253, 0.9204], ["Si", 0.62, 0.5093, 0.162], ["Hf", 0.9991, 0.9505, 0.2058], ["Si", 0.3321, 0.2647, 0.0428], ["Hf", 0.0084, 0.7613, 0.6506], ["O", 0.2498, 0.231, 0.1441], ["Hf", 0.6867, 0.3773, 0.9114], ["O", 0.5179, 0.5711, 0.2282], ["O", 0.5894, 0.0774, 0.8964], ["O", 0.9896, 0.9951, 0.389], ["O", 0.3287, 0.769, 0.7519], ["O", 0.4636, 0.4047, 0.6037], ["Hf", 0.7416, 0.103, 0.8463], ["O", 0.3041, 0.6365, 0.5747], ["Si", 0.5114, 0.4532, 0.7202], ["O", 0.1101, 0.401, 0.8032], ["O", 0.4961, 0.7337, 0.6061]]}, "run_times": ["r²SCAN and HSE06 on the channel's crystal in our DFT code (4 atoms): 11 s on 16 vCPUs (Intel Xeon).", "melt, quench and vibrations of the glass with PET-MAD, 6 runs (105 atoms): 2,410 to 2,754 s each on 4 vCPUs (AMD EPYC).", "r²SCAN relaxation of the glass in our DFT code, 6 runs (105 atoms): 123 to 707 s each on 16 vCPUs (AMD EPYC, Intel Xeon).", "levels of the glass in our DFT code, once with HSE06 and twice with dielectric-dependent PBE0, 6 runs (105 atoms): 325 to 522 s each on 16 vCPUs (AMD EPYC).", "melt and quench of the insulator on the channel with PET-MAD, 10 runs (291 atoms): 1,073 to 6,388 s each on 16 vCPUs (AMD EPYC, Intel Xeon).", "r²SCAN relaxation of the stack in our DFT code, 10 runs (381 atoms): 471 to 1,426 s each on 16 vCPUs (AMD EPYC, Intel Xeon)."]}